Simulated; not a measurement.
{"formula": "RbGeIO6", "space_group": "P312", "property": "electronic permittivity and Born charges", "method": {"name": "HSE06 perturbation theory, with the ions held, on the structure from r²SCAN", "program": "our DFT code", "known_error": "In our tests of HSE06 on 19 crystals without moments, the electronic permittivity was typically 2% from the measured one, and at worst 35% too low."}, "notes": ["The indices and the reflectance, at normal incidence, hold well below the gap and above the vibrations, and the polarisability is by Clausius and Mossotti's relation. A single permittivity is a mean over directions, and the single index and the reflectance follow from the mean electronic permittivity. The principal indices are listed lowest first, and the birefringence is their spread.", "Tensors have x along a and y in the plane of a and b, and a Born tensor is that of the atom at its site's listed position, with a row for each direction of the field.", "The structure's stability wasn't tested in HSE06.", "The values leave out spin–orbit coupling.", "The remaining notes are on the crystal's structure and ground state.", "The gap in r²SCAN is typically 20 to 30% too narrow, by our tests."], "values": {"electronic_permittivity": 2.79, "refractive_index": 1.67, "principal_refractive_indices": [1.525, 1.736, 1.736], "birefringence": 0.212, "reflectance_below_the_gap": 0.063, "electronic_polarisability_Å3_per_formula_unit": 12.6, "electronic_permittivity_tensor": [[3.02, 0, 0], [0, 3.02, 0], [0, 0, 2.32]], "born_charges_e": [{"site": "Rb", "mean": 1.33, "tensor": [[1.1, 0, 0], [0, 1.1, 0], [0, 0, 1.78]]}, {"site": "Ge", "mean": 3.67, "tensor": [[4.63, 0, 0], [0, 4.63, 0], [0, 0, 1.73]]}, {"site": "I", "mean": 4.68, "tensor": [[5.57, 0, 0], [0, 5.57, 0], [0, 0, 2.89]]}, {"site": "O", "mean": -1.61, "tensor": [[-1.31, -0.07, 0.18], [0.02, -2.46, 0.02], [0.21, 0.07, -1.07]]}]}, "structure": {"cell": {"a": 5.035, "c": 6.434}, "sites": [["Rb", "1a", 0, 0, 0], ["Ge", "1d", "1/3", "2/3", 0.5], ["I", "1f", "2/3", "1/3", 0.5], ["O", "6l", 0.3835, 0.002, 0.6663]], "relaxed_in": "r²SCAN", "starting_structure": "a calculated one from the Materials Project"}, "ground_state": {"method": "r²SCAN", "program": "our DFT code", "energy_above_hull_meV_per_atom": 19, "magnetic_order": "none"}, "repeats": [{"of": "the electrons' response", "report": ["VASP calculated the response to a field from finite fields in HSE06, on the structure from r²SCAN.", "Electronic permittivity ε∞, with the ions held: 2.97 in the plane of a and b and 2.32 along c, with a mean of 2.75. Well below the gap and above the vibrations, the mean gives a refractive index of 1.658, and the birefringence is 0.201, with the lower index for a field along c.", "Born charges in e, as means over directions: Rb +1.32 (principal values +1.09, +1.09 and +1.78), Ge +3.66 (principal values +1.77, +4.60 and +4.60), I +4.68 (principal values +2.92, +5.55 and +5.55), O −1.61 (principal values −2.43, −1.43 and −0.97).", "VASP's response to a field is on a fixed k-mesh, and unlike our DFT code's has no test of its own error. We set its finite fields up to 2.5 times as strong as those from which VASP warns of tunnelling."]}], "run_times": {"this_property": ["Our DFT code, HSE06 single point (9 atoms, 3×3×3 k-mesh): 7 s on 16 vCPUs (AMD EPYC).", "Our DFT code, HSE06 DFPT permittivity and Born charges with their ground state (9 atoms, 3×3×3 k-mesh, further k-points of its own for the field's response): 30 s on 16 vCPUs (AMD EPYC).", "Together these used 9.9 vCPU-minutes."]}}